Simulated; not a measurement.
{"subject": "Segregation of P in place of Co to the Σ3 (112)[1-10] symmetric tilt boundary of CoSi2 (fluorite)", "series": ["Guests in place of Co at the Σ3 (112)[1-10] symmetric tilt boundary of CoSi2 (fluorite), in which the guest changes", "P in place of Co at the grain boundaries of CoSi2 (fluorite), in which the boundary changes"], "method": "Plane-wave PAW r²SCAN, at a cutoff of 510 eV, with no spin–orbit coupling, zero-point energy or entropy. The periodic cell has 198 sites and one guest for every 1.04 nm² of the boundary, 9.2 Å from its images. Its size is fixed, and its second boundary, whose atoms are held, is 12.1 Å away. The learned potential PET-MAD proposed forms at the boundary from 53 starts. r²SCAN relaxed 6 of those forms, mostly the likeliest to be lowest. The perfect crystal, in a cell of 96 sites, was searched likewise. Throughout, the perfect crystal included, the guest replaces one Co atom. It may prefer another sort of site, which isn't compared here. A guest beside a vacancy wasn't tried, and a large one may lie lower there. Relaxations ran to 0.015 eV/Å, looser than the program's default, on 4 k-points with a Gaussian smearing of 0.25 eV. Each energy is a single point on 24 k-points, at a smearing of 0.15 eV, with a search for lower electronic states, extrapolated to no smearing. In those the program solves a few k-points and interpolates to the rest, which isn't its default, and the search's trials take a coarser mesh. The other cells' meshes are about as dense. The other methods are such single points on r²SCAN's lowest structures, scaled to their own volume of CoSi2: PBEsol (390 eV, lengths × 0.9993) and RPBE (390 eV, lengths × 1.0144). Neighbours are an element's atoms up to 1.25 times as far as its nearest. A segregation energy is a form's energy less that of the guest's lowest form in the perfect crystal, so a negative one means that the boundary binds it. Whether the guest would dissolve or precipitate isn't tested.", "known_errors": "In our tests on 6 cases in conducting compounds, twice the area moved the lowest segregation energy by 0.03 eV on average (3% of the mean size, and at most 0.05 eV), and the change in the work of separation by 0.02 eV on average (2% of the mean size, and at most 0.03 eV). Harder searches on other potentials found a form over 0.05 eV lower, in the bulk or at the boundary, in 1 of 20 random cases, and on the faces in 1 of 20. The wider cells were of NiAl, RuAl and TiN, the searches were in those, ZrN and TaN, and neither had a silicide or an antisite. ", "lab_check": "Too few measurements could be compared to pass or fail our segregation energies in conducting compounds. Against the only one, a loosely measured free energy in NiAl, r²SCAN bound the guest too strongly, by 438% of the measured size.", "clean_boundary": {"method": "r²SCAN", "crystal": "fluorite", "sigma": 3, "disorientation_deg": 60.0, "energy_J_m2": 0.712, "excess_volume_A": 0.14, "work_of_separation_J_m2": 3.52, "roomiest_hole_radius_A": 2.33, "roomiest_hole_radius_in_the_bulk_A": 2.3, "repeat_in_coincidence_cells": 1, "found_by": "A search of 869 trials on interatomic potentials, ranked by the learned PET-MAD, varied the grains' slide, the boundary's number of atoms and its repeat, at the crystal's composition. r²SCAN relaxed the lowest candidates, and this is the lowest of those that ended soundly, or the simplest that ties with it."}, "in_the_perfect_crystal": [{"form": "in place of Co", "r²SCAN": {"site_without_the_guest": {"neighbours": "8 Si at a mean 2.30 Å", "Voronoi_volume_A3": 10.6}, "guest_to_neighbours_A": {"Si": [2.45, 2.45, 2.46, 2.46, 2.46, 2.46, 2.46, 2.46]}, "guest_Voronoi_volume_A3": 12.8, "largest_move_of_the_host_A": 0.15, "guest_Bader_charge_e": -1.69}}], "at_the_boundary": [{"form": "in place of Co, 1.1 Å from the plane", "such_places_per_nm2": 2.89, "r²SCAN": {"site_without_the_guest": {"neighbours": "7 Si at a mean 2.29 Å and 1 Co at a mean 2.41 Å", "Voronoi_volume_A3": 10.6}, "guest_to_neighbours_A": {"Co": [2.23], "Si": [2.36, 2.36, 2.42, 2.43, 2.47, 2.47, 2.54]}, "guest_Voronoi_volume_A3": 12.2, "largest_move_of_the_host_A": 0.32, "guest_Bader_charge_e": -1.51, "segregation_energy_eV": -0.52}}, {"form": "in place of Co, 1.2 Å from the plane", "such_places_per_nm2": 2.89, "r²SCAN": {"site_without_the_guest": {"neighbours": "8 Si at a mean 2.38 Å and 1 Co at a mean 2.41 Å", "Voronoi_volume_A3": 11.1}, "guest_to_neighbours_A": {"Co": [2.21], "Si": [2.42, 2.42, 2.46, 2.51, 2.53, 2.53, 2.54]}, "guest_Voronoi_volume_A3": 12.9, "largest_move_of_the_host_A": 0.34, "guest_Bader_charge_e": -1.29, "segregation_energy_eV": 0.04}}, {"form": "in place of Co, on the plane (the roomiest site)", "such_places_per_nm2": 2.89, "r²SCAN": {"site_without_the_guest": {"neighbours": "8 Si at a mean 2.38 Å", "Voronoi_volume_A3": 12.4}, "guest_off_that_site_A": 0.47, "guest_to_neighbours_A": {"Si": [2.22, 2.28, 2.28, 2.38, 2.64]}, "guest_Voronoi_volume_A3": 14.9, "largest_move_of_the_host_A": 0.51, "guest_Bader_charge_e": -1.82, "segregation_energy_eV": 0.61}}, {"form": "in place of Co, 3.5 Å from the plane (the tightest site)", "such_places_per_nm2": 2.89, "r²SCAN": {"site_without_the_guest": {"neighbours": "8 Si at a mean 2.29 Å", "Voronoi_volume_A3": 10.4}, "guest_to_neighbours_A": {"Si": [2.43, 2.44, 2.45, 2.46, 2.46, 2.48, 2.48, 2.48]}, "guest_Voronoi_volume_A3": 12.9, "largest_move_of_the_host_A": 0.24, "guest_Bader_charge_e": -1.66, "segregation_energy_eV": 0.64}}, {"form": "in place of Co, 3.2 Å from the plane", "such_places_per_nm2": 2.89, "r²SCAN": {"site_without_the_guest": {"neighbours": "8 Si at a mean 2.30 Å", "Voronoi_volume_A3": 10.5}, "guest_to_neighbours_A": {"Si": [2.35, 2.43, 2.45, 2.45, 2.46, 2.5, 2.51, 2.51]}, "guest_Voronoi_volume_A3": 12.9, "largest_move_of_the_host_A": 0.21, "guest_Bader_charge_e": -1.69, "segregation_energy_eV": 0.64}}, {"form": "in place of Co, 2.0 Å from the plane", "such_places_per_nm2": 2.89, "r²SCAN": {"site_without_the_guest": {"neighbours": "8 Si at a mean 2.32 Å", "Voronoi_volume_A3": 10.8}, "guest_to_neighbours_A": {"Si": [2.38, 2.38, 2.52, 2.53, 2.59, 2.59, 2.6, 2.78]}, "guest_Voronoi_volume_A3": 14.3, "largest_move_of_the_host_A": 0.61, "guest_Bader_charge_e": -1.35, "segregation_energy_eV": 0.72}}], "lowest_form": {"segregation_energy_eV": {"r²SCAN": -0.52, "PBEsol": -0.59, "RPBE": -0.51}, "agreement": "The methods agree on the sign. In r²SCAN, PBEsol and RPBE the boundary binds the guest. They span 0.08 eV, or 14% of the largest."}, "cohesion": {"method": "The cell is parted at the weakest cut that was found for the clean boundary (others may be as weak) by 13 Å of vacuum, with a dipole correction, and relaxed. The change in the work of separation is the guest's energy on the faces less that in its lowest form at the boundary (Rice and Wang's measure), so a positive one strengthens it and a negative one embrittles it. This is ideal brittle parting, with no plasticity, and it matters only as far as the guest gathers there. r²SCAN relaxed 4 of the potential's forms on the faces.", "lab_check": "Too few measurements could be compared to pass or fail our changes to cohesion in conducting compounds. r²SCAN had the right sign for 0 of 2 guests that mechanical tests find to strengthen NiAl's boundaries, or for 2 of 2 with the guest left where the cut finds it. No other compound was checked.", "doubts": ["Some of these results are doubtful; see the notes after them."], "with_the_guest_in_its_lowest_form_on_or_just_under_either_face": {"form": "in place of Co, 0.3 Å beyond the outermost plane of a face that ends in Co and Si", "r²SCAN": {"site_without_the_guest": {"neighbours": "4 Si at a mean 2.24 Å"}, "guest_to_neighbours_A": {"Si": [2.38, 2.38, 2.39, 2.43]}, "largest_move_of_the_host_A": 0.25, "guest_Bader_charge_e": -1.2, "change_in_work_function_eV": 0.17, "segregation_energy_eV": -2.68}, "change_in_work_of_separation_eV_per_guest": {"r²SCAN": -2.16, "PBEsol": -1.97, "RPBE": -1.88}, "at_this_coverage": {"r²SCAN": {"J_m2": -0.33, "percent_of_the_clean_work": -9.5}}, "agreement": "The methods agree on the sign. In r²SCAN, PBEsol and RPBE it lowers the work of this parting, which may not be the easiest. They span 0.28 eV, or 13% of the largest."}, "with_the_guest_left_where_that_cut_finds_it": "the same form", "notes_on_the_results": {"doubts": ["A form on the faces that relaxed about 0.3 eV lower isn't counted, since in it the guest and another defect lie apart.", "So its faces are metastable, and the value of a guest that disturbs them is unsure by up to about 0.9 eV."]}}, "structure": {"about": "The lowest form at the boundary, relaxed in r²SCAN, in Å, from the guest outwards. The boundary is normal to z.", "cell": [[11.276, 0.0, 0.0], [0.0, 9.207, 0.0], [0.0, 0.0, 24.144]], "atoms": "P 0.00 0.00 0.00; Co 0.00 0.40 -2.19; Si -1.95 0.74 1.12; Si 1.95 0.73 1.12; Si 0.00 -2.42 0.03; Si 0.00 2.43 -0.16; Si -1.98 -0.53 -1.38; Si 1.98 -0.54 -1.38; Si 0.00 -0.94 2.36; Si 0.00 -1.98 -2.43; Co 1.88 -2.83 -1.23; Co -1.89 -2.83 -1.23; Co 1.88 3.02 0.86; Co -1.88 3.02 0.86; Si 0.00 2.72 -2.51; Co -1.86 -0.09 3.21; Co 1.86 -0.09 3.21; Co -3.72 -0.06 0.04; Co 3.72 -0.06 0.04; Co 0.00 -3.16 2.11; Si -1.89 1.16 -3.42; Si 1.89 1.16 -3.42; Si -1.87 2.24 3.13; Si 1.88 2.24 3.13; Si 0.00 3.75 2.08; Si -3.77 2.22 -0.16; Si 3.77 2.21 -0.16; Si 0.00 0.67 4.34; Si -1.89 -3.86 0.96; Si 1.89 -3.86 0.96; Si -3.76 -0.87 2.15; Si 3.77 -0.87 2.15; Si 3.78 -2.38 0.05; Si -3.78 -2.38 0.05; Si -1.91 -2.43 3.25; Si 1.91 -2.43 3.24; Co 3.82 0.41 -2.36; Si 0.00 -0.31 -4.49; Co -3.82 0.41 -2.36; Si 1.89 4.02 -1.22; Si -1.89 4.03 -1.22; Si -3.80 -1.97 -2.46; Si 3.80 -1.97 -2.45; Co 0.00 2.96 4.22; Si -1.88 -3.40 -3.50; Si 1.89 -3.40 -3.50; Co -1.88 3.50 -3.43; Co 1.88 3.50 -3.43; Co 0.00 -2.61 -4.56; Si -3.76 2.70 -2.52; Si 3.76 2.70 -2.52; Co -3.76 -3.20 2.12; Co 3.76 -3.20 2.12; Si -3.76 3.72 2.06; Si 3.76 3.72 2.06; Si -3.76 0.64 4.30; Si 3.76 0.64 4.30; Si -1.88 -0.89 5.38; Si 1.88 -0.89 5.38; Si -5.64 0.68 1.07; Si -5.64 -0.55 -1.21; Si 0.00 -3.94 4.29; Co -1.86 0.46 -5.58; Co 1.87 0.46 -5.58; Si -3.76 -0.32 -4.55; Si 3.77 -0.32 -4.55; Si -1.87 -1.85 -5.67; Si 1.88 -1.85 -5.66; Si 0.00 4.29 -4.56; Co -3.76 2.95 4.22; Co 3.76 2.95 4.22; Co -5.64 3.01 0.87; Co 5.64 -2.90 -1.25; Co 0.00 -0.15 6.48; Co -3.76 -2.62 -4.60; Co -5.64 -0.10 3.22; Co 3.76 -2.62 -4.60; Si -1.87 2.76 -5.63; Si 1.88 2.76 -5.63; Co -1.88 -3.20 5.40; Co 1.88 -3.20 5.40; Si -5.64 1.19 -3.50; Si -1.88 3.71 5.33; Si 0.00 2.16 6.41; Si 1.88 3.71 5.33; Si 0.00 1.24 -6.69; Si -5.64 2.21 3.12; Si -5.64 -3.88 0.95; Si -5.64 -2.41 3.23; Si 0.00 -2.44 6.49; Si -3.76 -3.96 4.29; Si 3.77 -3.96 4.29; Si -5.64 3.95 -1.18; Si -3.75 4.29 -4.57; Si 3.76 4.29 -4.57; Si -5.64 -3.39 -3.54; Co -3.75 -0.15 6.47; Co -5.64 3.55 -3.42; Co 3.76 -0.15 6.47; Si 0.00 -3.36 -6.75; Co 0.00 3.54 -6.71; Si -3.76 2.15 6.40; Si 3.76 2.15 6.40; Si -3.74 1.24 -6.69; Si 3.75 1.24 -6.69; Si -1.88 0.62 7.54; Si 1.88 0.62 7.55; Si -5.64 -0.90 5.38; Si -3.76 -2.44 6.49; Si 3.76 -2.44 6.49; Co -5.64 0.47 -5.64; Si -1.87 -0.28 -7.78; Si 1.88 -0.28 -7.78; Si -5.64 -1.84 -5.68; Co -1.88 2.92 7.49; Co 1.89 2.92 7.49; Co -5.64 -3.20 5.39; Si -5.64 2.77 -5.63; Si -3.75 -3.36 -6.77; Si 3.76 -3.36 -6.77; Co -3.75 3.54 -6.71; Co 3.76 3.54 -6.71; Co -1.87 -2.58 -7.86; Co 1.88 -2.58 -7.86; Si -5.64 3.71 5.32; Si 0.01 -0.85 8.63; Si -1.87 -3.98 7.52; Si 1.88 -3.98 7.52; Co 0.00 0.49 -8.86; Si -1.87 4.32 -7.79; Si 1.88 4.32 -7.79; Si 0.00 -1.83 -8.95; Si 0.01 3.68 8.52; Co 0.01 -3.25 8.71; Si 0.00 2.79 -8.87; Si -5.63 0.62 7.54; Si -3.75 -0.85 8.63; Si 3.76 -0.85 8.63; Co -3.75 0.48 -8.86; Si -5.63 -0.29 -7.81; Co 3.76 0.48 -8.86; Co -5.63 2.91 7.49; Si -3.75 -1.83 -8.95; Si 3.76 -1.83 -8.95; Co -1.87 -0.09 9.75; Co 1.88 -0.09 9.75; Si -3.75 3.68 8.52; Si 3.77 3.68 8.52; Co -5.63 -2.59 -7.87; Co -3.75 -3.25 8.71; Co 3.76 -3.25 8.71; Si -1.87 -2.38 9.56; Si -3.75 2.79 -8.87; Si 1.88 -2.38 9.56; Si 3.76 2.79 -8.87; Si -1.87 2.28 9.66; Si 1.88 2.28 9.66; Si -1.87 1.27 -9.94; Si 1.88 1.27 -9.94; Si -5.63 -3.98 7.52; Si -5.63 4.31 -7.79; Si -1.87 -3.31 -10.02; Si 1.88 -3.31 -10.02; Co -1.87 3.61 -9.96; Co 1.88 3.61 -9.96; Si 0.01 0.88 10.79; Si 0.00 -0.26 -11.00; Co -5.63 -0.09 9.75; Co 0.01 3.27 10.80; Si -5.63 -2.38 9.56; Si -5.63 2.28 9.66; Si -3.75 0.88 10.79; Si 3.76 0.88 10.79; Si -5.63 1.27 -9.94; Si 0.01 -3.55 10.94; Co 0.00 -2.59 -11.21; Si -3.75 -0.27 -11.00; Si 3.76 -0.27 -11.00; Co -3.75 3.27 10.80; Co 3.76 3.27 10.80; Si 0.00 4.29 -11.11; Si -5.63 -3.32 -10.03; Co -5.63 3.61 -9.96; Si -3.75 -3.55 10.94; Si 3.76 -3.55 10.94; Co -3.75 -2.59 -11.21; Co 3.76 -2.59 -11.21; Si -1.87 -1.77 11.90; Si 1.88 -1.77 11.90; Co -1.87 0.51 -12.06; Co 1.88 0.51 -12.06; Si -3.75 4.28 -11.11; Si 3.76 4.29 -11.11; Si -1.87 2.82 -12.03; Si 1.88 2.82 -12.03; Si -5.63 -1.77 11.90; Co -5.63 0.51 -12.06; Si -5.63 2.82 -12.03"}, "run_times": ["relaxations with the learned potential PET-MAD, which propose the guest's sites, 3 runs (96 to 198 atoms): 59 to 543 s each on 16 vCPUs (AMD EPYC).", "r²SCAN relaxation, 12 runs (96 to 198 atoms): 70 to 923 s each on 8 vCPUs (AMD EPYC, AMD EPYC 9755, Intel Xeon).", "r²SCAN single point, with a search for lower electronic states, in the DFT code, 2 runs (96 atoms): 358 to 477 s each on 8 vCPUs (AMD EPYC).", "PBEsol stresses of the perfect crystal, for its lattice, in the DFT code (3 atoms): 6 s on 16 vCPUs (AMD EPYC).", "PBEsol single point, with a search for lower electronic states, in the DFT code, 2 runs (96 atoms): 156 to 176 s each on 8 vCPUs (AMD EPYC).", "RPBE stresses of the perfect crystal, for its lattice, in the DFT code (3 atoms): 6 s on 16 vCPUs (AMD EPYC).", "RPBE single point, with a search for lower electronic states, in the DFT code, 2 runs (96 atoms): 163 to 171 s each on 8 vCPUs (AMD EPYC).", "r²SCAN single point, with a search for lower electronic states, in the DFT code (198 atoms): 947 s on 16 vCPUs (AMD EPYC).", "r²SCAN single point, with a search for lower electronic states, in the DFT code, 7 runs (198 atoms): 43 to 172 s each on one H100.", "PBEsol single point, with a search for lower electronic states, in the DFT code (198 atoms): 356 s on 16 vCPUs (AMD EPYC).", "PBEsol single point, with a search for lower electronic states, in the DFT code, 2 runs (198 atoms): 26 to 36 s each on one H200.", "RPBE single point, with a search for lower electronic states, in the DFT code (198 atoms): 607 s on 16 vCPUs (Intel Xeon).", "RPBE single point, with a search for lower electronic states, in the DFT code, 2 runs (198 atoms): 25 to 41 s each on one H200.", "r²SCAN relaxation (198 atoms): 17 s on one H200.", "r²SCAN relaxation, 6 runs (198 atoms): 243 to 660 s each on 16 vCPUs (AMD EPYC, Intel Xeon).", "r²SCAN single point, with a search for lower electronic states, in the DFT code (198 atoms): 78 s on one H200.", "PBEsol single point, with a search for lower electronic states, in the DFT code (198 atoms): 37 s on one H100.", "RPBE single point, with a search for lower electronic states, in the DFT code (198 atoms): 38 s on one H100."]}